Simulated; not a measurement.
{"formula": "CsTcHCl6", "space_group": "Cm", "property": "band gap", "method": {"name": "HSE06, without phonons or spin–orbit coupling", "program": "dft", "known_error": "In our one test on a magnet of a 4d or 5d metal HSE06's gap was about 2 eV wider than the measured one, and in 44 magnetic insulators of 3d metals it missed by 0.7 eV on average."}, "notes": ["Whether the gap is direct is judged in the zone of the magnetic cell, which is twice as large as the crystal's primitive cell and folds its bands.", "Excitations within a partly filled d shell can absorb light far below this gap.", "The remaining notes are on the crystal's structure and ground state.", "r²SCAN+rVV10 can choose the wrong magnetic order, or give one to a crystal that really has none."], "values": {"band_gap_eV": 3.0, "gap_type": "indirect", "least_direct_gap_eV": 3.06}, "structure": {"cell": {"a": 11.498, "b": 7.235, "c": 6.109, "beta": 100.69}, "sites": [["Cs", "2a", 0, 0, 0], ["Tc", "2a", 0.4038, 0, 0.3344], ["H", "2a", 0.3895, 0, 0.8192], ["Cl", "2a", 0.2918, 0, 0.6398], ["Cl", "2a", 0.5104, 0, 0.0382], ["Cl", "4b", 0.0283, 0.2706, 0.5173], ["Cl", "4b", 0.2749, 0.2281, 0.1577]], "relaxed_in": "r²SCAN+rVV10", "starting_structure": "a calculated one from the Alexandria database"}, "ground_state": {"method": "r²SCAN+rVV10", "program": "dft", "energy_above_hull_meV_per_atom": 49, "band_gap_eV": 1.82, "magnetic_order": "antiferromagnetic"}, "notes_on_the_results": {"notes": ["The remaining notes are on the crystal's structure and ground state.", "The crystal's relaxation began in space group P1 with 9 atoms in the primitive cell, and ended within 0.03 Å of the higher symmetry of space group Cm."]}, "run_times": {"this_property": ["HSE06 single point with band energies (18 atoms, 18 k-points, bands at 7 k-points, spin-polarised): 77 s on 16 vCPUs (Intel Xeon)."]}}